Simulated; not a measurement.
{"formula": "Sc4Rh7P6", "space_group": "Im-3m", "property": "orbital make-up of the electronic states", "method": {"name": "r²SCAN, with Löwdin's projections of the states", "program": "our DFT code", "known_error": "In our tests on 61 crystals, our DFT code and VASP agreed within 0.05 eV on a centre and 1 point on a share nine times in ten, but another choice of orbitals often changes a share by 10 to 60% of itself, and typically moves a centre by 0.1 eV, or by 0.3 for an early metal's d and 0.7 for a metal's p."}, "notes": ["Our DFT code projects the states on free atoms' orbitals, made orthogonal by Löwdin's method, and our own script averages over energy, so counts and shares are approximate.", "A shell's centre is the mean energy of the middle 80% of its filled states, over all its element's atoms, and its marks are the means around their 10% and 90% points. Its count includes its share of the bonds, so a formally empty shell has one too.", "Energies are from the Fermi level, and states are counted down to −12 eV, or −17 for Sc 3d and P 3p. A shell may have gaps between its marks, so its centre is a mean and needn't be a level. Weight in a distant band can pull a mark far out, and the centre too.", "Densities of states are of both spins, and are converged to about 5%, except beside narrow peaks and in dips. Those at the Fermi level are averaged over about 0.1 eV, so beside a steep edge they take in its tail.", "The rest of the states lies in shells that aren't named, such as most elements' outer s, or in no orbital, as between the atoms. Most metals' empty p shells aren't projected on, so their neighbours' counts and shares take in part of that weight.", "The d shell of Sc is wide enough to take in part of the neighbours' states, so its weight in the filled states and at the Fermi level can be too high."], "structure": {"cell": {"a": 7.928}, "sites": [["Sc", "8c", 0.25, 0.25, 0.25], ["Rh", "2a", 0, 0, 0], ["Rh", "12d", 0.25, 0, 0.5], ["P", "12e", 0.3193, 0, 0]], "relaxed_in": "r²SCAN", "starting_structure": "a calculated one from the Alexandria database"}, "values": {"filled_shells": {"Sc 3d": {"electrons_per_atom": 1.9, "centre_eV": -3.4, "lower_mark_eV": -7.9, "upper_mark_eV": -0.7}, "Rh 4d": {"electrons_per_atom": 8.2, "centre_eV": -3.7, "lower_mark_eV": -6.2, "upper_mark_eV": -1.7}, "P 3p": {"electrons_per_atom": 3.6, "centre_eV": -5.1, "lower_mark_eV": -7.2, "upper_mark_eV": -1.8}}, "states_at_the_fermi_level_per_eV_per_atom": 0.4, "mean_states_per_eV_per_atom_in_ranges_from_the_fermi_level": {"−1.5 to 0 eV": 0.33, "−0.3 to 0 eV": 0.36, "0 to 0.3 eV": 0.53, "0 to 1.5 eV": 0.58}, "shares_at_the_fermi_level_percent": {"Rh 4d": 51, "Sc 3d": 21, "P 3p": 20, "the rest": 8}, "states_at_the_fermi_level_per_eV_per_atom_of_its_element": {"Sc 3d": 0.35, "Rh 4d": 0.5, "P 3p": 0.23}}, "ground_state": {"method": "r²SCAN", "program": "our DFT code", "energy_above_hull_meV_per_atom": 47, "magnetic_order": "none"}, "notes_on_the_results": {"notes": ["Within 1.5 eV of the Fermi level the density of states, per eV and atom and averaged over about 0.1 eV, is highest (0.79) at the upper end of that range. Within 1.5 eV of the Fermi level it is lowest (0.18) at −0.50 eV."]}, "run_times": {"this_property": ["Our DFT code, r²SCAN single point with density of states (17 atoms, 7×7×7 k-mesh, 12×12×12 k-mesh for the density of states): 14 s on 16 vCPUs (AMD EPYC)."]}}